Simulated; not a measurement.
{"formula": "Na2S", "space_group": "Fm-3m", "property": "self-trapping of a carrier as a small polaron", "of": {"carrier": "electron"}, "method": {"name": "r²SCAN supercell at one k-point, searched from several distortions in PBEsol, with the carrier's self-interaction avoided by taking its energy from an orbital of the distorted, neutral cell and its forces from a run with a twentieth of it", "program": "VASP 6.6.1, with our DFT code for the permittivities", "known_error": "In 34 cases in oxides and halides, of which only three were free holes, it agreed with measurement on whether a carrier traps itself."}, "notes": ["A starting distortion around a single atom was calculated for Na, and for no other element.", "The remaining notes are on the crystal's structure and ground state.", "The gap in r²SCAN is typically 20 to 30% too narrow, by our tests."], "caution": "The crystal's structure or ground state is in some doubt; see the notes after the results.", "values": {"trapping_energy_eV": 0.0}, "structure": {"cell": {"a": 6.509}, "sites": [["Na", "8c", 0.25, 0.25, 0.25], ["S", "4a", 0, 0, 0]], "relaxed_in": "r²SCAN", "starting_structure": "a measured one from the Crystallography Open Database"}, "ground_state": {"method": "r²SCAN", "program": "our DFT code", "energy_above_hull_meV_per_atom": 0, "magnetic_order": "none"}, "notes_on_the_results": {"notes": ["The supercell has 48 atoms, and its images lie 11.3 Å apart. In that cell, at one mean-value k-point, away from Γ, VASP relaxed two starting distortions with PBEsol, in which none bound the electron, and then the likeliest of them with r²SCAN. In r²SCAN, at that k-point, the undistorted cell's lowest empty orbital is 58% on S and 42% on Na, counting only what lies within spheres about the atoms, which would miss much of it if it is s-like.", "No self-trapped electron was found. From the likeliest starting structure it spread too far to count as localised in both functionals, even when the forces that it exerts on the atoms were artificially increased. So the trapping energy is given as 0. A large polaron, wider than the cell, isn't ruled out.", "The remaining notes are on the crystal's structure and ground state.", "Learned potentials relaxed some other structures of this formula and put them higher, and DFT didn't calculate them, so one may still be lower."]}, "run_times": {"this_property": ["Our DFT code, r²SCAN single point (3 atoms, 5×5×5 k-mesh): 5 s on 4 vCPUs (AMD EPYC).", "Our DFT code, r²SCAN DFPT Γ-point phonons, permittivity and Born charges with their ground state (3 atoms, 5×5×5 k-mesh, further k-points of its own for the field's response): 16 s on 4 vCPUs (Intel Xeon)."]}}